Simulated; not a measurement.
{"property": "how strain changes a hop's barrier", "host": "bixbyite Sc2O3", "formula": "Sc2O3", "defect": "an interstitial Cu", "symbol": "Cu_i", "method": "Plane-wave PAW DFT, in a supercell of 160 sites with one k-point away from Γ, Gaussian smearing of 0.01 eV and no symmetry, at 0 K and without vibrations, dispersion or spin–orbit coupling. The starts are the lowest form and the highest saddle of the lowest path for long-range travel that a search with elastic bands had found in r²SCAN, without strain and with an older build. r²SCAN relaxed the atoms to 0.005 eV/Å without strain, and to 0.01 at each strain of the series. The saddle, to twice those forces, came from a minimum-mode search that tested its curvature and order once but not its ends, and was mostly followed by relaxations across that mode and our own Newton steps along it. HSE06 and PBEsol each moved the atoms again, without strain. Each method has its own lattice and elastic constants, and its cutoff's middle is 570 eV in r²SCAN, 510 eV in HSE06 and 510 eV in PBEsol. Each relaxed cell was searched for lower electronic states, with an open shell's net spin held. A strained one starts from the unstrained structure and magnetic order, so another form may come lower under strain. Dipoles come from the stress less the perfect supercell's, averaged over the defect's own symmetry. Charged formation energies have Kumagai and Oba's correction, with r²SCAN's static permittivity and its slope in the strain. Their dipoles take the band edge's own slope, in place of the program's estimated offset. A barrier is a plain difference of energies.", "known_error": "This kind missed its check against measurements. The main methods missed five measured migration volumes, all small, by 93% of their mean size on average. Only one was in a host with a gap, germanium, where r²SCAN has the right sign but over twice the size. No saddle's anisotropy was checked. A migration volume can depend on the supercell's size, mostly in oxides and Ge. In r²SCAN a larger supercell changed 13 of 77 migration volumes by over 10% and 0.5 Å³, with a median of 19% among those. Ten of them were among the 32 in oxides, and two among the five in Ge.", "definitions": "Strain and stress are positive in tension. The conventional cell's a lies along x and its b in the plane of x and y, and tensors are listed as xx, yy, zz, yz, xz and xy. The elastic dipole is minus the formation energy's slope in the strain, with the atoms' chemical potentials fixed. The relaxation volume is that energy's slope in the pressure, where 1 Å³ is 6.24 meV/GPa. It's the crystal's change of volume at a fixed number of sites. An atom's listed neighbours are only its nearest, and may leave out bonds that are over about a tenth longer. A charged defect's values depend on where its electrons go, and have the Fermi level tied to the valence band's top unless they name the conduction band. Where a strain splits either edge, dipoles and slopes take its mean. The barrier is the saddle's energy over the lowest form's, which needn't lie beside it, and leaves out the defect's formation. The migration dipole is the saddle's less the mean over the lowest form's orientations, and a positive migration volume means that pressure raises the barrier. Under biaxial strain the crystal is a film on the named plane with a free face, and under uniaxial stress a bar along the named direction with free sides, both by linear elasticity. Slopes are for the printed orientation under each equivalent plane or direction. The series takes at each sign the one that lowers the energy most, as if the defect could turn, and does so for the form and the saddle separately, so it gives the easiest copy of this hop, which needn't be enough for long-range travel. The barrier's slopes hold only while a strain splits the lowest form's orientations by less than kT.", "notes": ["Another form lay within 0.15 eV of the lowest, and could fall below it under strain.", "This charge needn't be the stable one at a given Fermi level.", "All the methods share a supercell and k-point that needn't have the host's symmetry. Where an unpaired electron has nearly equal orbitals to choose from, that can pick one or turn the dipole.", "At a biaxial strain of -2% in r²SCAN, the saddle may have changed its form, as an atom moved 0.46 Å."], "host_crystal": {"space_group": "Ia-3", "a_b_c_Å": {"r²SCAN": [9.834, 9.834, 9.834], "HSE06": [9.825, 9.825, 9.825], "PBEsol": [9.788, 9.788, 9.788]}, "volume_per_atom_Å3": {"r²SCAN": 11.89, "HSE06": 11.85, "PBEsol": 11.72}, "bulk_modulus_GPa": {"r²SCAN": 182, "HSE06": 182, "PBEsol": 179}, "elastic_constants_in_r²SCAN_GPa": {"C11": 288, "C12": 129, "C44": 93}, "band_gap_eV": {"r²SCAN": 4.44, "HSE06": 5.71, "PBEsol": 3.86}, "gap_under_pressure_meV_per_GPa": {"r²SCAN": 8.3, "HSE06": 8.1, "PBEsol": 6.1}}, "lowest_form": {"charge": 2, "net_spin_μB": 1, "structure_in_r²SCAN": {"point_group_within_0.04_Å": "-1", "in_words": "One Cu lies between the sites, with 4 O at 2.02 Å, 2 O at 2.24 Å and 6 Sc at 2.63 to 2.66 Å. The largest moments, in μB, are 0.56 on Cu, 0.10 on O, 0.10 on O and 0.10 on O.", "nearest_atoms_Å": ["Cu 0.00 0.00 0.00", "O 1.11 -0.95 -1.39", "O -0.95 1.38 -1.14", "O -1.11 0.95 1.39", "O 0.95 -1.38 1.14", "O -1.54 -1.22 -1.08", "O 1.54 1.22 1.08", "Sc 0.04 2.61 0.37", "Sc 2.61 -0.31 0.04", "Sc -0.04 -2.61 -0.37", "Sc -2.61 0.31 -0.04", "Sc 0.37 0.03 2.63", "Sc -0.37 -0.03 -2.63"]}, "Bader_charges_and_volumes_in_r²SCAN": "Cu +1.00 e and 8.9 Å³; the perfect host's O -1.40 e and 14.1 Å³; the perfect host's Sc +2.10 e and 8.6 Å³", "elastic_dipole_eV": {"r²SCAN": [8.9, 9.4, 11.1, 0.9, 1.1, 3.5], "HSE06": [8.9, 9.4, 11.3, 0.7, 1.0, 3.3], "PBEsol": [8.9, 9.3, 10.7, 0.9, 1.1, 3.2]}, "relaxation_volume_Å3": {"r²SCAN": 8.6, "HSE06": 8.7, "PBEsol": 8.6}, "relaxation_volume_with_the_Fermi_level_at_the_conduction_band_Å3": {"r²SCAN": 11.3, "HSE06": 11.3, "PBEsol": 10.6}}, "saddle": {"charge": 2, "net_spin_μB": 1, "structure_in_r²SCAN": {"point_group_within_0.04_Å": "1", "in_words": "One Cu lies between the sites, with 3 O at 1.80 to 1.87 Å and 3 Sc at 2.46 to 2.62 Å. The host's other largest moves are Sc by 0.56 Å. The largest moments, in μB, are 0.50 on Cu, 0.14 on O and 0.12 on O.", "nearest_atoms_Å": ["Cu 0.00 0.00 0.00", "O -1.62 -0.77 -0.20", "O 0.83 1.57 -0.44", "O 0.32 -0.66 1.72", "Sc -0.82 0.91 -2.14", "Sc 2.08 0.73 1.22", "Sc -0.67 -2.40 0.80"]}, "Bader_charges_and_volumes_in_r²SCAN": "Cu +0.93 e and 10.1 Å³", "elastic_dipole_eV": {"r²SCAN": [12.4, 14.9, 8.7, -2.8, 3.5, 3.7], "HSE06": [12.9, 15.4, 8.6, -3.0, 3.8, 4.0], "PBEsol": [11.8, 14.3, 8.6, -2.8, 3.2, 3.5]}, "relaxation_volume_Å3": {"r²SCAN": 10.5, "HSE06": 10.8, "PBEsol": 10.3}, "relaxation_volume_with_the_Fermi_level_at_the_conduction_band_Å3": {"r²SCAN": 13.2, "HSE06": 13.4, "PBEsol": 12.3}}, "hop": {"largest_moves_between_its_ends": "Cu by (-1.1, 1.1, 1.3) Å", "barrier_eV": {"r²SCAN": 0.74, "HSE06": 0.85, "PBEsol": 0.68}, "migration_dipole_eV": {"r²SCAN": [2.5, 5.1, -1.1, -2.8, 3.5, 3.7], "HSE06": [3.0, 5.5, -1.3, -3.0, 3.8, 4.0], "PBEsol": [2.1, 4.7, -1.1, -2.8, 3.2, 3.5]}, "migration_volume_Å3": {"r²SCAN": 1.9, "HSE06": 2.1, "PBEsol": 1.7}, "slopes_of_the_barrier": {"meV_per_%_of_biaxial_strain": {"(0 0 1)": {"r²SCAN": -86, "HSE06": -96, "PBEsol": -78}, "(0 1 0)": {"r²SCAN": 32, "HSE06": 30, "PBEsol": 33}, "(1 0 0)": {"r²SCAN": -17, "HSE06": -16, "PBEsol": -16}}, "meV_per_%_of_strain_under_uniaxial_stress": {"[1 1 0]": {"r²SCAN": -79, "HSE06": -87, "PBEsol": -73}, "[1 -1 0]": {"r²SCAN": 13, "HSE06": 14, "PBEsol": 13}, "[1 0 -1]": {"r²SCAN": 55, "HSE06": 59, "PBEsol": 52}, "[1 0 1]": {"r²SCAN": -31, "HSE06": -36, "PBEsol": -27}, "[0 1 -1]": {"r²SCAN": -42, "HSE06": -43, "PBEsol": -41}, "[0 1 1]": {"r²SCAN": 29, "HSE06": 31, "PBEsol": 29}}}, "classical_rates_with_an_assumed_prefactor_of_1e13_per_s": {"at_400_°C": {"log10_of_hops_per_s": {"r²SCAN": 7.5, "HSE06": 6.6, "PBEsol": 7.9}, "factor_at_1_GPa_of_pressure": {"r²SCAN": 0.81, "HSE06": 0.8, "PBEsol": 0.83}, "range_of_the_methods_in_decades": 1.3}}}, "agreement_of_the_methods": "Each of the defect's volumes and slopes has 3 methods. Of the 14 that aren't close to zero, they agree on every sign, and their range is a median 8% of the largest size.", "series_in_r²SCAN": {"hydrostatic_pressure": {"volume_change_%": [-1.5, 0.0, 1.5], "pressure_GPa": [2.83, 0.0, -2.64], "lowest_form": {"mean_distance_from_Cu_to_its_6_nearest_O_Å": [2.086, 2.093, 2.1]}, "saddle": {"mean_distance_from_Cu_to_its_3_nearest_O_Å": [1.828, 1.836, 1.845]}, "barrier_eV": [0.772, 0.738, 0.707]}, "biaxial_strain_on_(0 0 1)_unless_another_is_named": {"strain_%": [-2.0, -1.0, 0.0, 1.0, 2.0], "stress_GPa": [-6.42, -3.11, 0.0, 2.92, 5.64], "volume_change_per_unit_strain": 1.1, "lowest_form": {"plane": ["(0 0 1)", "(0 0 1)", null, "(1 0 0)", "(1 0 0)"], "mean_distance_from_Cu_to_its_6_nearest_O_Å": [2.082, 2.088, 2.093, 2.098, 2.102]}, "saddle": {"plane": ["(0 1 0)", "(0 1 0)", null, "(0 0 1)", "(0 0 1)"], "mean_distance_from_Cu_to_its_3_nearest_O_Å": [1.886, 1.832, 1.836, 1.844, 1.856]}, "barrier_eV": [0.679, 0.726, 0.738, 0.661, 0.568]}, "uniaxial_stress_along_[1 1 0]_unless_another_is_named": {"strain_%": [-1.0, 0.0, 1.0], "stress_GPa": [-2.34, 0.0, 2.25], "volume_change_per_unit_strain": 0.42, "lowest_form": {"direction": ["[1 -1 0]", null, "[1 1 0]"], "mean_distance_from_Cu_to_its_6_nearest_O_Å": [2.09, 2.093, 2.094]}, "saddle": {"direction": ["[1 0 -1]", null, "[1 1 0]"], "mean_distance_from_Cu_to_its_3_nearest_O_Å": [1.831, 1.836, 1.84]}, "barrier_eV": [0.73, 0.738, 0.692]}}, "run_times": ["r²SCAN relaxation and search for lower states of the perfect supercell, in the DFT code (160 atoms): 311 s on 8 vCPUs (AMD EPYC).", "r²SCAN relaxation and search for lower states, in the DFT code (161 atoms): 623 s on 8 vCPUs (AMD EPYC 9755).", "r²SCAN relaxations and searches for lower states under strain of the perfect supercell, in the DFT code, 7 runs (160 atoms): 551 to 1,122 s each on 8 vCPUs (AMD EPYC).", "r²SCAN relaxations and searches for lower states under strain, in the DFT code (161 atoms): 3,590 s on 8 vCPUs (AMD EPYC 9755).", "r²SCAN saddle search and search for lower states, in the DFT code (161 atoms): 2,540 s on 8 vCPUs (AMD EPYC 9755).", "r²SCAN saddle searches and searches for lower states under strain, in the DFT code (161 atoms): 8,373 s on 8 vCPUs (AMD EPYC 9755).", "HSE06 relaxation and search for lower states of the perfect supercell, in the DFT code (160 atoms): 33 s on one H200.", "HSE06 relaxation and search for lower states, in the DFT code (161 atoms): 45 s on one H100.", "HSE06 saddle search and search for lower states, in the DFT code (161 atoms): 57 s on one H100.", "PBEsol relaxation and search for lower states of the perfect supercell, in the DFT code (160 atoms): 114 s on 8 vCPUs (AMD EPYC).", "PBEsol relaxation and search for lower states, in the DFT code (161 atoms): 292 s on 8 vCPUs (AMD EPYC 9755).", "PBEsol saddle search and search for lower states, in the DFT code (161 atoms): 338 s on 8 vCPUs (AMD EPYC 9755)."]}